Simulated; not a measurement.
{"formula": "KNa5Te3", "space_group": "Cmcm", "property": "relaxed structure and formation energy", "method": {"name": "r²SCAN+rVV10", "program": "dft"}, "notes": ["A learned potential took the relaxation's first steps, and DFT finished it. No distortion of lower symmetry was looked for, except any that an order of spins or orbitals brings, so the crystal may be unstable against one.", "The values with spin–orbit coupling rest on a further run, with no atom moved. All the others leave it out.", "The hull is built from a list of measured and predicted phases of these elements, in the same method. Most of those were relaxed by a learned potential and then loosely by DFT, which in a few left the potential's cell as it was.", "A label such as Na1 counts that element's sites, in the structure's order.", "The formation energy is relative to bcc K, bcc Na and trigonal Te.", "Our list of phases has no other structure of this formula, so none was compared.", "The gap in r²SCAN+rVV10 is typically 20 to 30% too narrow, by our tests.", "With spin–orbit coupling a gap in r²SCAN+rVV10 is usually too narrow, so it needn't be nearer the real one than the gap without."], "structure": {"cell": {"a": 5.003, "b": 16.91, "c": 13.866}, "sites": [["K", "4c", 0, 0.1357, 0.25], ["Na", "4a", 0, 0, 0], ["Na", "8f", 0, 0.1934, 0.5662], ["Na", "8f", 0, 0.4556, 0.1373], ["Te", "4c", 0, 0.9168, 0.25], ["Te", "8f", 0, 0.3738, 0.5576]], "relaxed_in": "r²SCAN+rVV10", "before_relaxation": {"source": "a calculated one from the Alexandria database", "space_group": "Cmcm", "cell": {"a": 5.049, "b": 17.154, "c": 14.131}, "sites": [["K", "4c", 0, 0.1313, 0.25], ["Na", "4a", 0, 0, 0], ["Na", "8f", 0, 0.1937, 0.5667], ["Na", "8f", 0, 0.4547, 0.1371], ["Te", "4c", 0, 0.9156, 0.25], ["Te", "8f", 0, 0.3741, 0.557]]}}, "values": {"formation_energy_eV_per_atom": -1.09, "energy_above_hull_meV_per_atom": 48, "cohesive_energy_eV_per_atom": 2.66, "band_gap_eV": 2.49, "gap_is_direct": true, "least_direct_gap_eV": 2.49, "density_g_per_cm3": 3.04, "volume_Å3_per_atom": 32.58, "magnetic_order": "none", "formation_energy_with_spin_orbit_eV_per_atom": -1.084, "band_gap_with_spin_orbit_eV": 2.27, "least_direct_gap_with_spin_orbit_eV": 2.27, "dimensions_of_bonding": 3, "is_polar": false, "nearest_neighbours_Å": {"Na–Te": 3.02, "Na–Na": 3.13, "K–Te": 3.66}, "neighbours": {"K": "5 Te (4 at 3.66 and 1 at 3.70 Å) and 6 Na (2 at 4.16 and 4 at 4.24 Å)", "Na1": "6 Na (4 at 3.23 and 2 at 3.40 Å), 6 Te (4 at 3.38 and 2 at 3.74 Å) and 2 K at 4.16 Å [NaTe₆ octahedron, uneven bonds, angles 85 to 95°]", "Na2": "4 Te (1 at 3.05, 1 at 3.16 and 2 at 3.24 Å) and 1 Na at 3.40 Å [NaTe₄ tetrahedron, angles 101 to 128°]", "Na3": "4 Te (2 at 3.02, 1 at 3.04 and 1 at 3.09 Å) and 3 Na (1 at 3.13 and 2 at 3.23 Å) [NaTe₄ tetrahedron, angles 96 to 113°]", "Te1": "8 Na (4 at 3.02, 2 at 3.16 and 2 at 3.74 Å) and 1 K at 3.70 Å", "Te2": "7 Na at 3.04 to 3.38 Å and 2 K at 3.66 Å"}, "lowest_mixture_of_other_formulas": [{"formula": "Na2Te", "space_group": "Fm-3m", "share_of_atoms": 0.667, "formation_energy_eV_per_atom": -1.104, "structure_is_from": "the Materials Project"}, {"formula": "KNaTe", "space_group": "Pnma", "share_of_atoms": 0.333, "formation_energy_eV_per_atom": -1.207, "structure_is_from": "the Materials Project"}], "energy_above_that_mixture_meV_per_atom": 48}, "notes_on_the_results": {"notes": ["Through its 6 Te, Na1 shares faces with 6 Na, edges with 2 Na, and corners with 16 Na (Na–Te–Na 113 to 166°). Through its 4 Te, Na2 shares a face with 1 Na, edges with 4 Na, and corners with 14 Na (Na–Te–Na 101 to 166°). Through its 4 Te, Na3 shares faces with 2 Na, edges with 4 Na, and corners with 12 Na (Na–Te–Na 112 to 157°). That count leaves out K.", "No moments survive from a start with parallel spins.", "The band gap is direct, at Γ. The valence bands are as high at the zone-boundary point k = (0, 1, 0), to within 0.01 eV. Here k is in the reciprocal axes of the conventional cell."], "on_the_method": {"known_error": "On compounds with a large volume per atom in our tests, it missed measured formation enthalpies by 0.06 eV per atom and volumes by 1.7% on average. Its competing phases and elements may have used any of our builds. Put on one zero, their energies agreed within 0.13 meV per atom in nine of ten, but about one magnetic run in fifty ended in another state."}}, "run_times": {"relaxation_and_ground_state": ["The learned potential PET-MAD, first guess at the structure, which DFT may not use (18 atoms): 10 s on 4 vCPUs (Intel Xeon).", "r²SCAN+rVV10 single point, 2 runs (18 atoms): 11 s (12 k-points) and 33 s (24 k-points, spin-polarised) on 4 vCPUs (Intel Xeon).", "r²SCAN+rVV10 single point (18 atoms, 80 k-points): 9 s on 16 vCPUs (Intel Xeon).", "r²SCAN+rVV10 relaxation (18 atoms, 24 k-points, 4 steps): 12 s on 16 vCPUs (Intel Xeon).", "r²SCAN+rVV10 single point with band energies (18 atoms, 24 k-points, bands at 28 k-points): 14 s on 16 vCPUs (Intel Xeon).", "r²SCAN+rVV10 single point with band energies (18 atoms, 24 k-points, bands at 8 k-points): 19 s on 4 vCPUs (Intel Xeon).", "r²SCAN+rVV10+SOC single point with band energies, 2 runs (18 atoms, 12 k-points): 19 s (bands at 7 k-points) and 27 s (with a search for the band edges over many further k-points) on 16 vCPUs (Intel Xeon).", "Together these used 26 vCPU-minutes."]}}